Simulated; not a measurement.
{"formula": "Na2S", "space_group": "Fm-3m", "property": "dielectric response", "method": {"name": "r²SCAN perturbation theory, at 0 K", "program": "dft", "known_error": "In our tests against measurements, in r²SCAN, electronic permittivities of main-group and closed-shell compounds were typically 4% too high (65 crystals), and static ones under 20 were 4% off (85, mostly measured at room temperature)."}, "notes": ["The indices and the reflectance, at normal incidence, hold well below the gap and above the vibrations, and the polarisability is by Clausius and Mossotti's relation.", "The listed frequencies are harmonic, at Γ and transverse, with each degenerate set given once. Stability away from Γ wasn't calculated.", "The remaining notes are on the crystal's structure and ground state.", "The gap in r²SCAN is typically 20 to 30% too narrow, by our tests."], "caution": "The crystal's structure or ground state is in some doubt; see the notes after the results.", "values": {"static_permittivity": 6.17, "electronic_permittivity": 3.2, "ionic_permittivity": 2.97, "refractive_index": 1.79, "principal_refractive_indices": [1.79, 1.79, 1.79], "birefringence": 0.0, "reflectance_below_the_gap": 0.08, "electronic_polarisability_Å3_per_formula_unit": 6.97, "static_permittivity_tensor": [[6.17, 0, 0], [0, 6.17, 0], [0, 0, 6.17]], "electronic_permittivity_tensor": [[3.2, 0, 0], [0, 3.2, 0], [0, 0, 3.2]], "born_charges_e": [{"site": "Na", "mean": 0.95}, {"site": "S", "mean": -1.89}], "infrared_active_frequencies_cm-1": [213], "permittivity_that_each_adds": [2.97], "other_optical_frequencies_cm-1": [193], "highest_polar_longitudinal_frequency_cm-1": 296}, "measured": ["Measured: static permittivity 5."], "structure": {"cell": {"a": 6.509}, "sites": [["Na", "8c", 0.25, 0.25, 0.25], ["S", "4a", 0, 0, 0]], "relaxed_in": "r²SCAN", "starting_structure": "a measured one from the Crystallography Open Database"}, "ground_state": {"method": "r²SCAN", "program": "dft", "energy_above_hull_meV_per_atom": 0, "magnetic_order": "none"}, "notes_on_the_results": {"notes": ["The ions' part of the static permittivity comes from the vibration at 213 cm⁻¹, whose kinetic energy is 59% S and 41% Na.", "The lowest optical vibration's kinetic energy is 100% Na, and the highest one's 59% S and 41% Na.", "The structure's symmetry forbids piezoelectricity.", "The remaining notes are on the crystal's structure and ground state.", "Learned potentials relaxed some other structures of this formula and put them higher, and DFT didn't calculate them, so one may still be lower."]}, "run_times": {"this_property": ["r²SCAN DFPT Γ-point phonons, permittivity and Born charges with their ground state (3 atoms, 5×5×5 k-mesh, further k-points of its own for the field's response): 16 s on 4 vCPUs (Intel Xeon)."]}}